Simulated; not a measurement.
{"film": "amorphous In–Ga–Zn oxide (In:Ga:Zn = 2:1:1)", "defect": "one H in an oxygen vacancy", "method": "Plane-wave PAW DFT in VASP 6.6.1, with the potentials In_d, Ga_d_GW, Zn, O and H, at 450 eV, in a periodic amorphous cell of about 72 metal atoms, made self-consistent at the one k-point (¼, ¼, ¼). Each run begins with a rough one in PBEsol, which in a charged cell gives a BRMIX warning, as it starts from neutral atoms. Every run is a single point at a structure that r²SCAN relaxed in our DFT code, in a cell that a learned potential had quenched. A defect's structure is a minimum from a search about one site. It needn't be the lowest there, nor its charge the stable one. The cell has one defect for about 100 O, and a uniform background cancels any charge. Its O are matched to the perfect film's by the least movement, which also names any vacant site, and a distance from the defect is from the nearest of that site and its H. r²SCAN and LAK are meta-GGAs, and HSE06 is a screened hybrid. A shift is a core electron's binding energy, as XPS sees it, less its element's mean in the perfect cell. An initial-state shift has no hole, and is that of the depth of r²SCAN's 1s level, for the metals too. A shift with the hole comes from the cost in total energy of taking an electron from one atom's O 1s, In 3d, Ga 2p or Zn 2p shell and out of the cell, while the valence electrons relax, without spin, and the atoms and the other core electrons are held. That cost less the 1s level's depth is set against its mean over eight O, or two atoms of that metal, drawn at random from the perfect cell, and the difference is added to the initial-state shift. A defect's cell is aligned with the perfect one on the levels of the half of the atoms that lie furthest from the defect. The atoms described are any hydroxyl's O, the nearest metal to any H on metal and, where electrons are trapped, the nearby metal or pair of metals whose spheres gain most s electrons in r²SCAN. Beside an H, those must also match the metals that hold the electrons in our DFT code. If that leaves no O or no metal, the most changed one is added, which is that within 4 Å whose 1s level the defect moves most, up or down. In, Ga and Zn count as bonded to O within 2.65, 2.35 and 2.5 Å, and to H within 2.45, 2.2 and 2.25, and H to O within 1.3.", "film's_making": "The film is modelled by 8 cubic, periodic and stoichiometric cells of 171 atoms, with no surface and no hydrogen of their own. A learned potential cooled each from a melt, at 10 K/ps from 1,900 to 700 K, at no pressure. r²SCAN relaxed the cells to zero pressure, though a cube keeps a shear stress of about 1 GPa, and aged them: it put a vacancy (neutral, and +2) or a proton at each O, or a hydride beside each metal atom, relaxed, undid that and relaxed again, and kept any form that was over 0.04 eV lower with no O–O or metal–metal bond. A wider search can still find lower ones. A sputtered or ALD film isn't made so, and its structure may differ.", "known_errors": "An initial-state shift can have the wrong sign beside a defect: in our first 450 or so defects, r²SCAN's hole added 0.4 to 1.0 eV at a hydroxyl, and took 0.3 to 1.0 eV from a metal with trapped electrons, 0.2 ± 0.1 from a hydride's metal and 0.1 ± 0.2 from an O beside a vacancy. Beside a charged defect that was alone, with no free carriers, the shifts would be roughly 0.2 eV higher for each positive charge and lower for each negative one, which can be 100% of them, and that isn't added. The few drawn atoms leave the zero of the shifts with a hole unsure by about 0.04 eV, or 8% of a shift of 0.5 eV. In five defects' cells, a cutoff of 600 eV or four k-points moved r²SCAN's shifts by at most 0.01 eV, or 2% of their mean size. Between gases, such shifts were within about 5% of those of PySCF with all electrons, though each metal had only two or three gases. No larger cell was tried, and no second code has repeated a film.", "lab_check": "Against hydroxyls' measured O 1s shifts in eight crystalline hydroxides and oxyhydroxides, r²SCAN's were 14% (0.16 eV) off on average, mostly too small, which passes our bar of 25%. LAK's and HSE06's were 12% off. In amorphous InGaZnO₄, ZnGa₂O₄ and ZnAl₂O₄, seven separations of O 1s from a metal's line, less the same in that metal's own oxide, were 92% (0.23 eV) off in r²SCAN, which misses that bar, though the sources themselves scatter by 0.1 to 0.3 eV. The shifts of metal–metal bonds in GaSe and InSe had the right sign and were 33% too small, but are too few for a test. No shift at a vacancy or a hydride was checked.", "series": "XPS shifts: single H atoms in oxygen vacancies in amorphous In–Ga–Zn oxide (In:Ga:Zn = 2:1:1)", "cell": {"name": "cell 6, site 140, from a later search", "atoms_with_no_defect": "In36 Ga18 Zn18 O99", "side_Å": 13.0, "film's_density_g/cm³": 6.1}, "charge": "−1", "hydrogen_is": "H on metal", "metals_about_the_vacant_site_in_the_perfect_film": "InGaZn", "atoms_within_4_Å_of_the_defect_or_described_below,_by_their_numbers_in_this_cell,_xyz_in_Å": "the vacant site: -0.11 -2.17 -0.71; H 170: 0.00 0.00 0.00; Ga 40: 0.89 -1.90 -1.96; Zn 69: -1.63 0.23 -0.04; Zn 64: 1.53 0.76 0.25; In 9: 0.98 -2.18 0.68; Zn 60: -2.69 -1.99 -1.19; O 111: -1.62 2.10 0.29; O 109: 1.08 1.34 2.10; O 101: -0.47 -1.63 2.16; O 159: 2.61 -0.80 0.35; O 169: 0.70 -0.19 -2.68; O 133: -2.16 -3.80 -1.67; O 110: 1.43 2.46 -0.69; O 161: -2.32 -0.12 -1.90; O 143: 0.54 -3.03 -3.53; O 165: -2.78 -1.24 0.57; In 35: -0.65 2.55 2.00; Ga 49: -1.52 -5.21 -0.65; O 105: 2.76 -2.13 -2.47; O 85: 1.86 -3.81 1.59; O 74: -0.35 -5.29 0.77; In 20: 0.33 -0.23 3.56; Ga 44: -2.30 -1.98 2.18; Ga 39: 0.88 2.55 -2.52; O 166: -2.40 -3.83 1.92; In 13: -1.22 0.19 -3.70; In 5: -0.80 -4.66 -3.72; O 115: -1.26 1.27 3.55", "about_this_form": ["Its H is bonded as at charge +1, and metals nearby trap the two further electrons. Except in Ga-rich films with no In, such forms nearly always lie over their site's form at +1 in HSE06, even with the Fermi level at the conduction edge."], "atoms": [{"line": "O 1s of atom 159", "is": "the most changed O within 4 Å", "neighbours_(and_how_many_O_each_metal_has)": "Zn at 1.90 Å (3 O), In at 2.11 Å (6 O), In at 2.16 Å (3 O)", "from_the_defect_Å": 2.75, "in_the_perfect_film": "Zn at 1.84 Å (3 O), In at 2.10 Å (5 O), In at 2.16 Å (6 O)", "moved_from_there_Å": 0.21, "initial-state_shift_in_r²SCAN_eV": -0.67, "of_which_the_change_from_the_perfect_film_eV": -0.56, "shift_with_the_hole_eV": {"r²SCAN": -0.93, "LAK": -0.94, "HSE06": -0.99}}, {"line": "Zn 2p of atom 69", "is": "the nearest metal to an H on metal", "neighbours": "O at 1.90, 1.97 and 2.02 Å; H at 1.64 Å; nearest metal Zn at 2.72 Å", "from_the_defect_Å": 1.64, "in_the_perfect_film": "O at 1.86, 1.86, 2.05 and 2.09 Å; nearest metal Zn at 2.68 Å", "moved_from_there_Å": 0.88, "initial-state_shift_in_r²SCAN_eV": -0.21, "of_which_the_change_from_the_perfect_film_eV": -0.1, "shift_with_the_hole_eV": {"r²SCAN": -0.48, "LAK": -0.53, "HSE06": -0.53}}, {"line": "Ga 2p of atom 40", "is": "a metal with a share of the trapped electrons", "neighbours": "O at 1.87, 1.95 and 1.96 Å; nearest metal In at 2.66 Å", "from_the_defect_Å": 1.62, "in_the_perfect_film": "O at 1.80, 1.85, 1.88 and 1.93 Å; nearest metal In at 2.98 Å", "moved_from_there_Å": 0.22, "s_electrons_gained_in_r²SCAN": 0.11, "initial-state_shift_in_r²SCAN_eV": 0.05, "of_which_the_change_from_the_perfect_film_eV": 0.09, "shift_with_the_hole_eV": {"r²SCAN": -0.45, "LAK": -0.46, "HSE06": -0.47}}, {"line": "In 3d of atom 9", "is": "a metal with a share of the trapped electrons", "neighbours": "O at 2.06, 2.14 and 2.16 Å; nearest metal Ga at 2.66 Å", "from_the_defect_Å": 1.77, "in_the_perfect_film": "O at 2.03, 2.09, 2.10, 2.12 and 2.39 Å; nearest metal Zn at 3.18 Å", "moved_from_there_Å": 0.41, "s_electrons_gained_in_r²SCAN": 0.08, "initial-state_shift_in_r²SCAN_eV": 0.03, "of_which_the_change_from_the_perfect_film_eV": 0.25, "shift_with_the_hole_eV": {"r²SCAN": -0.42, "LAK": -0.44, "HSE06": -0.46}}], "other_atoms_within_4_Å": {"columns": "the atom (and its neighbours), its distance from the defect in Å, its initial-state shift in r²SCAN, and the change in that from the perfect film, in eV", "rows": ["Zn 64 (3 O and 1 H, was 3 O) 1.73 -0.18 -0.63", "Zn 60 (4 O, was 5 O) 2.63 0.12 0.40", "O 111 (In2Zn) 2.67 -0.35 -0.20", "O 109 (In3Zn) 2.71 -0.20 -0.23", "O 101 (In2Ga) 2.75 -0.43 -0.15", "O 169 (In2Ga) 2.78 -0.20 -0.29", "O 133 (In2GaZn) 2.79 0.36 0.10", "O 110 (Ga2Zn) 2.93 0.29 -0.22", "O 161 (InGaZn2) 3.00 0.08 0.16", "O 143 (In3Ga) 3.02 0.41 -0.07", "O 165 (GaZn2) 3.10 -0.42 -0.09", "In 35 (5 O) 3.31 -0.01 0.02", "Ga 49 (4 O) 3.36 0.12 0.04", "O 105 (In3Ga) 3.37 -0.13 -0.18", "O 85 (In3) 3.44 -0.67 -0.15", "O 74 (InGa2) 3.46 0.46 0.04", "In 20 (6 O) 3.58 -0.26 -0.09", "Ga 44 (4 O) 3.63 -0.30 -0.06", "Ga 39 (4 O) 3.69 0.05 -0.08", "O 166 (InGa2) 3.87 0.10 0.03", "In 13 (5 O) 3.90 -0.11 -0.11", "In 5 (6 O) 3.97 0.42 -0.04", "O 115 (In3Zn) 3.97 0.24 -0.04"]}, "initial-state_shifts_in_r²SCAN_of_the_cell's_98_O": {"mean_change_from_the_perfect_film_of_the_15_within_4_Å_eV": -0.12, "greatest_eV": {"here": 0.83, "at_the_same_sites_in_the_perfect_film": 0.85}, "number_over_+0.8_eV": {"here": 1, "at_the_same_sites_in_the_perfect_film": 1}}, "rough_addition_to_the_shifts_beside_the_defect_if_it_were_alone,_with_no_background_or_free_carriers,_as_a_point_charge_in_the_film's_calculated_static_permittivity_eV": -0.19, "mean_seconds_for_one_hole_on_16_vCPUs,_with_the_last_two_starting_from_r²SCAN's_orbitals": {"the start in PBEsol": 312, "r²SCAN": 475, "LAK": 662, "HSE06": 3424}, "run_times": ["r²SCAN ground state, with core levels and field gradients, in VASP, 2 runs (171 atoms): 593 to 719 s each on 16 vCPUs (AMD EPYC).", "single points with a core hole in r²SCAN, then LAK, then HSE06, in VASP, 4 runs (171 atoms): 3,633 to 5,498 s each on 16 vCPUs (AMD EPYC).", "LAK ground state, with core levels and field gradients, in VASP (171 atoms): 812 s on 16 vCPUs (AMD EPYC).", "HSE06 ground state, with core levels and field gradients, in VASP (171 atoms): 4,112 s on 16 vCPUs (AMD EPYC)."]}